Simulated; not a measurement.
{"series": "Fluorite oxides with 4 Y on cation sites, 2 Ti on cation sites and 2 anion vacancies, in a cell of 32 formula units, stress-free", "what_changes": "the host", "about": "These values are gathered from the members' own records, and the series may have further members that aren't given here. A pair of members is compared in the methods that have both. The methods disagree on it if two put it in opposite orders, each by more than any stated margin, and it's otherwise too close to tell if one is within that margin. Signs are counted likewise. A percentage is null where the mean size is within the margin. Agreement between methods doesn't show that they're right.", "quantities": [{"quantity": "the monoclinic (P2₁/c) phase's energy over the polar phase's, in meV per formula unit", "methods_and_checks": ["DFT, from structures that the learned potential PET-MAD proposed. Each semilocal functional has its own relaxations, and any other method is a single point on those of r²SCAN+rVV10. The nearest checks against measurements follow, for r²SCAN+rVV10. The tetragonal phase's energy over the monoclinic's at 0 K, against the heats of that change in hot HfO2 and ZrO2: 28% too high on 2 values (mark 30%); the change is 98% off. This missed our marks. Whether the dopants with which one lab found a high remanent polarisation (Y, La, Sr, Ba, Nd, Sm and Er) favour polar over monoclinic HfO2, at 6.25%, more than those with a low one (Al, Ga, In, Mg, Co and Ni): 42 of 42 pairs go the right way. This met our marks. The order within either group wasn't tested. Which way HfO2's phases move with more Y, Sr, Ba, Mg or Ce, against experiment: 5 of 6 go the right way. This met our marks. The wrong one is Mg's."], "members": [{"member": "Hf0.5Zr0.5O2", "r²SCAN": -32.3, "PBEsol": -32.2, "LDA": -16.2, "HSE06": -42.4}, {"member": "HfO2", "note": "Its own record lists a doubt. The cell that is listed as the polar phase is strongly distorted, and lies 25% of the way to the antipolar phase.", "r²SCAN": -38.9, "PBEsol": -37.7, "LDA": -23.2, "HSE06": -47.1}, {"member": "ZrO2", "note": "Its own record lists a doubt. The cell that is listed as the polar phase is strongly distorted, and lies 26% of the way to the antipolar phase.", "r²SCAN": -26.9, "PBEsol": -27.9, "HSE06": -38.8}]}, {"quantity": "the tetragonal (P4₂/nmc) phase's energy over the polar phase's, in meV per formula unit", "methods_and_checks": ["DFT, from structures that the learned potential PET-MAD proposed. Each semilocal functional has its own relaxations, and any other method is a single point on those of r²SCAN+rVV10. The nearest checks against measurements follow, for r²SCAN+rVV10. The tetragonal phase's energy over the monoclinic's at 0 K, against the heats of that change in hot HfO2 and ZrO2: 28% too high on 2 values (mark 30%); the change is 98% off. This missed our marks. Whether the dopants with which one lab found a high remanent polarisation (Y, La, Sr, Ba, Nd, Sm and Er) favour polar over monoclinic HfO2, at 6.25%, more than those with a low one (Al, Ga, In, Mg, Co and Ni): 42 of 42 pairs go the right way. This met our marks. The order within either group wasn't tested. Which way HfO2's phases move with more Y, Sr, Ba, Mg or Ce, against experiment: 5 of 6 go the right way. This met our marks. The wrong one is Mg's."], "members": [{"member": "Hf0.5Zr0.5O2", "note": "Its own record lists a doubt. The cell that is listed as tetragonal is so only on average. It has distorted with the cell's own period, and only 67% of the Hf and Zr that could have eight bonds keep them. An undistorted tetragonal phase would lie higher.", "r²SCAN": -20.0, "PBEsol": -21.3, "LDA": -28.9, "HSE06": -23.8}, {"member": "HfO2", "note": "Its own record lists a doubt. The cell that is listed as the polar phase is strongly distorted, and lies 25% of the way to the antipolar phase. The cell that is listed as tetragonal is so only on average. It has distorted with the cell's own period, and only 46% of the Hf and Zr that could have eight bonds keep them. An undistorted tetragonal phase would lie higher.", "r²SCAN": -15.4, "PBEsol": -17.6, "LDA": -26.2, "HSE06": -17.9}, {"member": "ZrO2", "note": "Its own record lists a doubt. The cell that is listed as the polar phase is strongly distorted, and lies 26% of the way to the antipolar phase.", "r²SCAN": -24.0, "PBEsol": -27.4, "LDA": -44.3, "HSE06": -24.9}]}, {"quantity": "the polar phase's gap, in eV", "methods_and_checks": ["DFT, from structures that the learned potential PET-MAD proposed. Each semilocal functional has its own relaxations, and any other method is a single point on those of r²SCAN+rVV10. The gap counts a defect's level. The nearest checks against measurements follow. The HSE06 gap, against a film of Hf0.5Zr0.5O2: 6% too high on 1 value (mark 10%). This met our marks."], "members": [{"member": "Hf0.5Zr0.5O2", "r²SCAN+rVV10": 3.37, "r²SCAN": 3.37, "PBEsol": 3.0, "LDA": 3.0, "HSE06": 4.57}, {"member": "HfO2", "note": "Its own record lists a doubt. The cell that is listed as the polar phase is strongly distorted, and lies 25% of the way to the antipolar phase.", "r²SCAN+rVV10": 3.37, "r²SCAN": 3.37, "PBEsol": 3.0, "LDA": 3.01, "HSE06": 4.59}, {"member": "ZrO2", "note": "Its own record lists a doubt. The cell that is listed as the polar phase is strongly distorted, and lies 26% of the way to the antipolar phase.", "r²SCAN+rVV10": 3.39, "r²SCAN": 3.38, "PBEsol": 3.01, "LDA": 3.02, "HSE06": 4.57}], "agreement": {"margin": 0.03, "all methods": {"on_each_member's_sign": {"agree": 3, "disagree": 0}, "on_each_pair's_order": {"agree": 0, "disagree": 0, "too_close_to_tell": 3}}, "r²SCAN against r²SCAN+rVV10": {"on_each_member's_sign": {"agree": 3, "disagree": 0}, "on_each_pair's_order": {"agree": 0, "disagree": 0, "too_close_to_tell": 3}, "mean_difference": -0.00333, "mean_absolute_difference_as_percent_of_the_mean_size": 0.1, "mean_absolute_difference_in_changes_between_members_as_percent_of_their_mean_size": null}, "PBEsol against r²SCAN+rVV10": {"on_each_member's_sign": {"agree": 3, "disagree": 0}, "on_each_pair's_order": {"agree": 0, "disagree": 0, "too_close_to_tell": 3}, "mean_difference": -0.373, "mean_absolute_difference_as_percent_of_the_mean_size": 11.1, "mean_absolute_difference_in_changes_between_members_as_percent_of_their_mean_size": null}, "LDA against r²SCAN+rVV10": {"on_each_member's_sign": {"agree": 3, "disagree": 0}, "on_each_pair's_order": {"agree": 0, "disagree": 0, "too_close_to_tell": 3}, "mean_difference": -0.367, "mean_absolute_difference_as_percent_of_the_mean_size": 10.9, "mean_absolute_difference_in_changes_between_members_as_percent_of_their_mean_size": null}, "HSE06 against r²SCAN+rVV10": {"on_each_member's_sign": {"agree": 3, "disagree": 0}, "on_each_pair's_order": {"agree": 0, "disagree": 0, "too_close_to_tell": 3}, "mean_difference": 1.2, "mean_absolute_difference_as_percent_of_the_mean_size": 35.5, "mean_absolute_difference_in_changes_between_members_as_percent_of_their_mean_size": null}}}, {"quantity": "the barrier to uniform reversal across the cation planes, in meV per formula unit", "methods_and_checks": ["DFT, from structures that the learned potential PET-MAD proposed. Each semilocal functional has its own relaxations, and any other method is a single point on those of r²SCAN+rVV10. A barrier is its top over the starting state, so it leaves out the larger climb from any lower structure on the way. Barriers have no measured values. The nearest checks against measurements follow, for r²SCAN+rVV10. The steepest slope of a uniform reversal's energy against its polarisation, on the route where it's least, against the coercive fields along c of (111) HfO2 films with Ce, Y or Zr: 7.7 times as large on 5 values (mark 50%). This missed our marks. Films switch by nuclei and moving walls."], "members": [{"member": "Hf0.5Zr0.5O2", "r²SCAN+rVV10": 145.0, "r²SCAN": 146.7, "PBEsol": 140.6, "LDA": 149.2, "HSE06": 156.2}, {"member": "HfO2", "note": "Its own record lists a doubt. The cell that is listed as the polar phase is strongly distorted, and lies 25% of the way to the antipolar phase.", "r²SCAN+rVV10": 157.0, "r²SCAN": 159.2, "PBEsol": 150.7, "LDA": 158.0, "HSE06": 166.4}, {"member": "ZrO2", "note": "Its own record lists a doubt. The cell that is listed as the polar phase is strongly distorted, and lies 26% of the way to the antipolar phase.", "r²SCAN+rVV10": 134.6, "r²SCAN": 135.8, "PBEsol": 130.9, "LDA": 141.5, "HSE06": 145.1}], "agreement": {"margin": 2.0, "all methods": {"on_each_member's_sign": {"agree": 3, "disagree": 0}, "on_each_pair's_order": {"agree": 3, "disagree": 0}}, "r²SCAN against r²SCAN+rVV10": {"on_each_member's_sign": {"agree": 3, "disagree": 0}, "on_each_pair's_order": {"agree": 3, "disagree": 0}, "mean_difference": 1.7, "mean_absolute_difference_as_percent_of_the_mean_size": 1.2, "mean_absolute_difference_in_changes_between_members_as_percent_of_their_mean_size": 4.5}, "PBEsol against r²SCAN+rVV10": {"on_each_member's_sign": {"agree": 3, "disagree": 0}, "on_each_pair's_order": {"agree": 3, "disagree": 0}, "mean_difference": -4.8, "mean_absolute_difference_as_percent_of_the_mean_size": 3.3, "mean_absolute_difference_in_changes_between_members_as_percent_of_their_mean_size": 11.6}, "LDA against r²SCAN+rVV10": {"on_each_member's_sign": {"agree": 3, "disagree": 0}, "on_each_pair's_order": {"agree": 3, "disagree": 0}, "mean_difference": 4.03, "mean_absolute_difference_as_percent_of_the_mean_size": 2.8, "mean_absolute_difference_in_changes_between_members_as_percent_of_their_mean_size": 26.3}, "HSE06 against r²SCAN+rVV10": {"on_each_member's_sign": {"agree": 3, "disagree": 0}, "on_each_pair's_order": {"agree": 3, "disagree": 0}, "mean_difference": 10.4, "mean_absolute_difference_as_percent_of_the_mean_size": 7.1, "mean_absolute_difference_in_changes_between_members_as_percent_of_their_mean_size": 8.0}}}, {"quantity": "the barrier on the lowest free path found, in meV per formula unit", "methods_and_checks": ["DFT, from structures that the learned potential PET-MAD proposed. Each semilocal functional has its own relaxations, and any other method is a single point on those of r²SCAN+rVV10. A barrier is its top over the starting state, so it leaves out the larger climb from any lower structure on the way. On a free path the rows of atoms needn't reverse in step, so its barrier depends on the cell's size. The main method is r²SCAN+rVV10. The other methods have only the saddle that is highest in the main one. Barriers have no measured values. The nearest checks against measurements follow, for r²SCAN+rVV10. The steepest slope of a uniform reversal's energy against its polarisation, on the route where it's least, against the coercive fields along c of (111) HfO2 films with Ce, Y or Zr: 7.7 times as large on 5 values (mark 50%). This missed our marks. Films switch by nuclei and moving walls."], "members": [{"member": "Hf0.5Zr0.5O2", "note": "Not every route had a reversed state to search towards.", "r²SCAN+rVV10": 57.5, "r²SCAN": 54.3, "PBEsol": 53.3, "LDA": 59.5, "HSE06": 54.4}, {"member": "HfO2", "note": "Not every route had a reversed state to search towards. Its own record lists a doubt. The cell that is listed as the polar phase is strongly distorted, and lies 25% of the way to the antipolar phase.", "r²SCAN+rVV10": 54.8, "r²SCAN": 49.0, "PBEsol": 49.6, "LDA": 56.1, "HSE06": 48.3}, {"member": "ZrO2", "note": "Not every route had a reversed state to search towards. Its own record lists a doubt. The cell that is listed as the polar phase is strongly distorted, and lies 26% of the way to the antipolar phase.", "r²SCAN+rVV10": 55.8, "r²SCAN": 53.4, "PBEsol": 52.0, "LDA": 56.4, "HSE06": 54.2}], "agreement": {"margin": 2.0, "all methods": {"on_each_member's_sign": {"agree": 3, "disagree": 0}, "on_each_pair's_order": {"agree": 1, "disagree": 0, "too_close_to_tell": 2}}, "r²SCAN against r²SCAN+rVV10": {"on_each_member's_sign": {"agree": 3, "disagree": 0}, "on_each_pair's_order": {"agree": 1, "disagree": 0, "too_close_to_tell": 2}, "mean_difference": -3.8, "mean_absolute_difference_as_percent_of_the_mean_size": 6.8, "mean_absolute_difference_in_changes_between_members_as_percent_of_their_mean_size": null}, "PBEsol against r²SCAN+rVV10": {"on_each_member's_sign": {"agree": 3, "disagree": 0}, "on_each_pair's_order": {"agree": 1, "disagree": 0, "too_close_to_tell": 2}, "mean_difference": -4.4, "mean_absolute_difference_as_percent_of_the_mean_size": 7.9, "mean_absolute_difference_in_changes_between_members_as_percent_of_their_mean_size": null}, "LDA against r²SCAN+rVV10": {"on_each_member's_sign": {"agree": 3, "disagree": 0}, "on_each_pair's_order": {"agree": 1, "disagree": 0, "too_close_to_tell": 2}, "mean_difference": 1.3, "mean_absolute_difference_as_percent_of_the_mean_size": 2.3, "mean_absolute_difference_in_changes_between_members_as_percent_of_their_mean_size": null}, "HSE06 against r²SCAN+rVV10": {"on_each_member's_sign": {"agree": 3, "disagree": 0}, "on_each_pair's_order": {"agree": 1, "disagree": 0, "too_close_to_tell": 2}, "mean_difference": -3.73, "mean_absolute_difference_as_percent_of_the_mean_size": 6.7, "mean_absolute_difference_in_changes_between_members_as_percent_of_their_mean_size": null}}}, {"quantity": "the polarisation that reverses across the cation planes, in μC/cm²", "methods_and_checks": ["DFT, from structures that the learned potential PET-MAD proposed. Each semilocal functional has its own relaxations, and any other method is a single point on those of r²SCAN+rVV10. The nearest checks against measurements follow, for r²SCAN+rVV10. The polarisation by the tetragonal route, against spontaneous ones inferred from Y-doped HfO2 films: 12% off on 3 values (mark 20%). This met our marks. That polarisation, against √3 times the remanent one of (111) HfO2 films with Ce, Y or Zr: 2.1 times as large on 5 values (mark 20%); the changes are 46% off; 2 of 2 go the right way. This missed our marks. A remanent value counts only the part of a film that is polar and switches."], "members": [{"member": "Hf0.5Zr0.5O2", "r²SCAN+rVV10": 70.4, "r²SCAN": 70.9, "PBEsol": 70.4, "LDA": 71.1}, {"member": "HfO2", "note": "Its own record lists a doubt. The cell that is listed as the polar phase is strongly distorted, and lies 25% of the way to the antipolar phase.", "r²SCAN+rVV10": 70.7, "r²SCAN": 71.1, "PBEsol": 70.5, "LDA": 71.0}, {"member": "ZrO2", "note": "Its own record lists a doubt. The cell that is listed as the polar phase is strongly distorted, and lies 26% of the way to the antipolar phase.", "r²SCAN+rVV10": 70.5, "r²SCAN": 70.9, "PBEsol": 70.3, "LDA": 71.9}], "agreement": {"margin": 0.3, "all methods": {"on_each_member's_sign": {"agree": 3, "disagree": 0}, "on_each_pair's_order": {"agree": 0, "disagree": 0, "too_close_to_tell": 3}}, "r²SCAN against r²SCAN+rVV10": {"on_each_member's_sign": {"agree": 3, "disagree": 0}, "on_each_pair's_order": {"agree": 0, "disagree": 0, "too_close_to_tell": 3}, "mean_difference": 0.433, "mean_absolute_difference_as_percent_of_the_mean_size": 0.6, "mean_absolute_difference_in_changes_between_members_as_percent_of_their_mean_size": null}, "PBEsol against r²SCAN+rVV10": {"on_each_member's_sign": {"agree": 3, "disagree": 0}, "on_each_pair's_order": {"agree": 0, "disagree": 0, "too_close_to_tell": 3}, "mean_difference": -0.133, "mean_absolute_difference_as_percent_of_the_mean_size": 0.2, "mean_absolute_difference_in_changes_between_members_as_percent_of_their_mean_size": null}, "LDA against r²SCAN+rVV10": {"on_each_member's_sign": {"agree": 3, "disagree": 0}, "on_each_pair's_order": {"agree": 0, "disagree": 0, "too_close_to_tell": 3}, "mean_difference": 0.8, "mean_absolute_difference_as_percent_of_the_mean_size": 1.1, "mean_absolute_difference_in_changes_between_members_as_percent_of_their_mean_size": null}}}]}